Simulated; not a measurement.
{"formula": "Ca3PdZn", "space_group": "P2_1/m", "property": "plasma frequency and Fermi velocity", "method": {"name": "r²SCAN", "program": "The DFT code and BoltzTraP2 26.3.1", "known_error": "In our tests on 28 metals, its plasma frequencies missed the measured ones by 13% in the median and were mostly too high, most of all in the magnets Fe and FeSn, at 1.7 and 2.6 times the measured."}, "notes": ["BoltzTraP2 interpolated the bands from 4290 irreducible k-points. The sums over the Fermi surface are at 300 K, without spin–orbit coupling. The plasma frequency is Drude's, unscreened. All electrons are taken to have one mean free path λ, which isn't calculated. Correlations that make electrons heavier are left out."], "structure": {"cell": {"a": 8.139, "b": 4.167, "c": 8.609, "beta": 110.47}, "sites": [["Ca", "2e", 0.1035, 0.25, 0.2263], ["Ca", "2e", 0.3152, 0.25, 0.9328], ["Ca", "2e", 0.6256, 0.25, 0.4021], ["Pd", "2e", 0.6314, 0.25, 0.8028], ["Zn", "2e", 0.0509, 0.25, 0.5763]], "relaxed_in": "r²SCAN", "starting_structure": "a calculated one from the Alexandria database"}, "values": {"plasma_frequency_eV": 3.37, "rms_fermi_velocity_1e5_m_per_s": 4.32, "resistivity_times_mean_free_path_1e-16_ohm_m2": 20.3, "lowest_plasma_frequency_eV": 2.71, "highest_plasma_frequency_eV": 3.97, "resistivity_times_mean_free_path_along_best_axis_1e-16_ohm_m2": 16.0, "resistivity_times_mean_free_path_along_worst_axis_1e-16_ohm_m2": 27.7}, "ground_state": {"method": "r²SCAN", "program": "dft", "energy_above_hull_meV_per_atom": 36, "magnetic_order": "none"}, "notes_on_the_results": {"notes": ["The plasma frequency is 3.97 eV along b, 3.30 at 10° from [101] and 2.71 at 7° from [10−1], with a root mean square of 3.37. On their own k-mesh, these sums have 0.64 states per eV and atom at the Fermi level.", "The resistivity times λ is 16.0 × 10⁻¹⁶ Ω m² along b, 20.3 at 11° from [101] and 27.7 at 7° from [10−1], with a harmonic mean of 20.3."]}, "run_times": {"this_property": ["r²SCAN single point with band energies, 11 runs (10 atoms, 160 k-points): from 11 s (bands at 84 k-points) to 43 s (bands at 1,514 k-points) on 16 vCPUs (AMD EPYC), summing to 4.6 min.", "BoltzTraP2, band interpolation and Boltzmann transport, 4 runs (10 atoms, 6 bands): from 3 s (84 irreducible k-points) to 14 s (1,514 irreducible k-points) on 4 vCPUs (AMD EPYC), summing to 26 s.", "BoltzTraP2, band interpolation and Boltzmann transport (10 atoms, 6 bands, 4,290 irreducible k-points): 44 s on 32 vCPUs (Intel Xeon).", "Together these used 99 vCPU-minutes."]}}